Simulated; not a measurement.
{"formula": "VPt6Zn", "space_group": "P4/mmm", "property": "electric field gradients and quadrupole couplings", "method": {"name": "r²SCAN", "program": "dft", "known_error": "These runs use the DFT code's usual PAW data, as the ground state did."}, "notes": ["The gradients are for atoms at rest. Vzz is the tensor's principal value of largest size. A coupling is the size of eQVzz/h, for the isotope's tabulated quadrupole moment Q (Stone, IAEA, INDC(NDS)-0833, 2021). A site's number counts its element's sites in the structure's order.", "Spin–orbit coupling is left out, which can move the gradients at and beside Pt. In our tests it moved some heavy elements' by next to nothing, and Bi's in Bi₂Se₃ by over half.", "The gradients are those of the magnetic state, whose order, uneven filling of the orbitals or slight distortion can give a site a gradient or an asymmetry that the structure's symmetry forbids. Where it makes a site's atoms differ, the largest is given. An NQR line leaves out the hyperfine field of that order, which would split it.", "The remaining notes are on the crystal's structure and ground state.", "r²SCAN can give a metal moments that are too large, or that the real one lacks, and can choose the wrong order."], "caution": "Some of these results are doubtful; see the notes after them.", "values": {"sites": {"V": {"Vzz_1e21_V_per_m2": -2.43, "asymmetry": 0.0, "isotope": "51V", "quadrupole_coupling_size_MHz": 3.05, "highest_NQR_line_MHz": 0.654}, "Pt1": {"Vzz_1e21_V_per_m2": -9.18, "asymmetry": 0.0, "Vzz_axis": "along c"}, "Pt2": {"Vzz_1e21_V_per_m2": -4.53, "asymmetry": 0.0, "Vzz_axis": "along c"}, "Pt3": {"Vzz_1e21_V_per_m2": -8.38, "asymmetry": 0.1, "Vzz_axis": "at right angles to c"}, "Zn": {"Vzz_1e21_V_per_m2": 0.9, "asymmetry": 0.0, "isotope": "67Zn", "quadrupole_coupling_size_MHz": 2.66, "highest_NQR_line_MHz": 0.798}}}, "structure": {"cell": {"a": 3.895, "c": 7.763}, "sites": [["V", "1a", 0, 0, 0], ["Pt", "1c", 0.5, 0.5, 0], ["Pt", "1d", 0.5, 0.5, 0.5], ["Pt", "4i", 0, 0.5, 0.2458], ["Zn", "1b", 0, 0, 0.5]], "relaxed_in": "r²SCAN", "starting_structure": "a calculated one from the Alexandria database"}, "ground_state": {"method": "r²SCAN", "program": "dft", "energy_above_hull_meV_per_atom": 0, "magnetic_order": "antiferromagnetic", "kind_of_order_is_decided_in_this_method": false}, "notes_on_the_results": {"notes": ["By Löwdin's projections in the DFT code, Pt1's d orbitals hold 8.93 electrons, and dxy + dx²−y² − (dxz + dyz)/2 − dz² is 0.00, with z along the axis of Vzz; Pt2's d orbitals hold 9.08 electrons, and dxy + dx²−y² − (dxz + dyz)/2 − dz² is +0.13, with z along the axis of Vzz; Pt3's d orbitals hold 8.99 electrons, and dxy + dx²−y² − (dxz + dyz)/2 − dz² is +0.06, with z along the axis of Vzz. These counts move charge from anions to cations, so they compare only between sites with like neighbours, and to about 0.03 electron. A positive imbalance makes Vzz more positive, but uneven p orbitals, which aren't counted, often outweigh it.", "The gradient at Pt1, Pt2 and Pt3 is what is left of large parts that cancel.", "At V and Zn, a coarser mesh of k-points may change the gradient by up to a quarter, or by 0.04 × 10²¹ V/m² where it is small.", "We haven't compared a gradient at Pt1, Pt2 and Pt3 with measurement, so the known error doesn't cover it.", "The remaining notes are on the crystal's structure and ground state.", "The magnetic order is undecided, since the lowest states are too close to rank with confidence."]}, "run_times": {"this_property": ["r²SCAN single point with electric field gradients (16 atoms, 768 k-points, spin-polarised): 67 s on 16 vCPUs (Intel Xeon).", "r²SCAN single point with electric field gradients on a coarser k-mesh as a check (16 atoms, 392 k-points, spin-polarised): 3.3 min on 4 vCPUs (Intel Xeon).", "r²SCAN single point (16 atoms, 392 k-points, spin-polarised): 46 s on 16 vCPUs (AMD EPYC).", "Together these used 43 vCPU-minutes."]}}